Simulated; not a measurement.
{"formula": "Fr2TaSCl5", "space_group": "I4mm", "property": "refractive index and optical absorption", "method": {"name": "r²SCAN+rVV10 by independent particles, moved to HSE06's gap, without excitons, local fields, phonons or spin–orbit coupling", "program": "dft", "known_error": "In our tests on 54 crystals with direct gaps over 1.2 eV, it missed the refractive index measured below the gap by 3% on average, while Abbe numbers were about a quarter too high, and absorption near the edge was often only half the measured."}, "notes": ["The onsets share the error of HSE06's gap. We have no test on such crystals, and in our tests on other compounds of early transition metals HSE06 was usually wider than the measured gap, mostly an edge of absorption, by 0.4 to 1.0 eV.", "The remaining notes are on the crystal's structure and ground state.", "Nearly all the compounds of Fr from which the hull is built are copies of like elements' compounds, so a missing competing phase is likelier than usual.", "The gap of a halide in r²SCAN+rVV10 is typically 25 to 35% too narrow, by our tests."], "caution": "Some of these results are doubtful; see the notes after them.", "values": {"refractive_index_at_long_wavelengths": 1.91, "electronic_permittivity": 3.66, "refractive_index_at_589_nm": 1.98, "refractive_index_at_589_nm_by_polarisation": {"across c": 1.91, "along c": 2.1}, "birefringence_at_long_wavelengths": 0.146, "birefringence_at_589_nm": 0.19, "abbe_number": 18, "onset_of_direct_absorption_at_1_per_μm_eV": 4.0, "onset_above_band_gap_eV": 0.59, "onset_of_direct_absorption_at_10_per_μm_eV": 4.09, "direct_absorption_at_589_nm_per_μm": 0, "efficiency_of_an_ideal_solar_cell_0.5_μm_thick_by_direct_absorption_percent": 0.3}, "structure": {"cell": {"a": 7.264, "c": 10.622}, "sites": [["Fr", "4b", 0, 0.5, 0], ["Ta", "2a", 0, 0, 0.2295], ["S", "2a", 0, 0, 0.022], ["Cl", "2a", 0, 0, 0.4733], ["Cl", "8c", 0.2331, 0.2331, 0.2527]], "relaxed_in": "r²SCAN+rVV10", "starting_structure": "a guess, made by putting other elements into another crystal's structure, with its cell estimated from like compounds, by learned potentials and a fit to DFT's volumes"}, "ground_state": {"method": "r²SCAN+rVV10", "program": "dft", "energy_above_hull_meV_per_atom": 0, "magnetic_order": "none"}, "notes_on_the_results": {"notes": ["Every transition is moved up by 0.79 eV, which makes the least direct gap 3.49 eV, as in HSE06. The band gap in HSE06 is 3.41 eV, and without phonons nothing is absorbed between the two.", "The transition across r²SCAN+rVV10's least direct gap, at Γ, is weak: its Kane energy 2|p|²/m is 0.02 eV, as a mean over polarisations (0.03 across c and 0.00 along c). That is summed over the 2 transitions within about 0.03 eV of the lowest. The first transition at that point whose mean Kane energy is 1 eV or more lies 0.65 eV higher.", "Direct absorption that is under 1 per μm, but can still matter in a thick piece, begins at the least direct gap of 3.49 eV.", "Some polarisation reaches 1 per μm at 3.99 eV, and at 4.10 eV all of them do, a spread of 0.11 eV. By axis, it is first reached at 4.10 eV across c and 3.99 eV along c.", "Up to 10 eV, the mean ε₂, smoothed by 0.1 eV, has 5 peaks, of which the lowest in energy and the most prominent are 3.9 at 4.4 eV, 4.8 at 5.0 eV, 2.4 at 7.4 eV and 4.4 at 9.5 eV.", "Spin–orbit coupling, which is left out, narrows the least direct gap by 0.06 eV, and may move the onsets by as much."]}, "run_times": {"this_property": ["HSE06 single point with band energies (9 atoms, 75 k-points, bands at 5 k-points): 39 s on 16 vCPUs (Intel Xeon).", "r²SCAN+rVV10 single point with independent-particle optics, 2 runs (9 atoms, 75 k-points): 34 s (1 k-point for the optics, 26 empty bands) and 2.4 min (55 empty bands, k·p interpolation between the k-points) on 4 vCPUs (Intel Xeon).", "Together these used 22 vCPU-minutes."]}}